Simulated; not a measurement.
{"material": "amorphous SiO₂/largely crystalline HfO₂ with an oxide layer of Gd", "family": "dipole layers between amorphous silica and largely crystalline hafnia", "design": {"dopant": "Gd", "codopant": null, "share": 50}, "added_cations_1e14_per_cm2": {"Gd": 7.26}, "method": "Learned potentials made this structure. NEP89 quenched the two films, and PET-MAD relaxed them, and then, with every mass set to 25 u, melted the middle of the stack at 5000 K, held it at 3200 K for 4.5 ps, cooled it to 1400 K in 9 ps and then to 100 K, and relaxed it. r²SCAN in VASP at 420 eV (PAW, Γ point, dipole correction) then relaxed it for up to 12 steps, towards 0.12 eV/Å. Atoms tagged 0 stayed where the potentials put them, and those tagged 2 moved as one body. A threshold shift is the vacuum step of a blank, which is the same stack with a layer of HfO₂, less this stack's. The learned potential is poor for open 4f shells, so it melted Y in place of Gd, and only the DFT relaxation tells the two apart. There Gd is trivalent, with its 4f electrons held in the core, so their levels are left out of the gap. Our DFT code has no PAW file of Eu, Gd or Yb with 4f in the core, so VASP calculated these cells. The undoped ones are our DFT code's.", "check_against_measurements": "This method missed its check: for six elements, differences between mean shifts were 0.32 V off, where 0.25 was allowed and predicting no change gives 0.44. That supports a large change's direction, and not its size. The other quantities are unchecked. Measured with Gd alone, in other stacks: about −0.35 V from a cap of unknown dose, though +0.11 V without the gate's silicon overlayer (Caraveo-Frescas et al., Applied Physics Letters, 2012).", "limits": "There is no silicon channel, gate metal or fixed charge, and the layer was put at the interface by hand. The potentials have no explicit long-range electrostatics. PET-MAD's energies favour large dipoles more than r²SCAN's do, so it probably exaggerates differences between layers. The slab's free faces can set its gap. The melt's height is fixed by an assumed volume for each oxide, which the added thickness mostly repeats.", "note": "This is one small glass. Its step scatters from glass to glass by 0.6 to 1.2 V, depending on the layer, so only the mean of many is a prediction. A state's shares are of its weight inside VASP's PAW spheres, and another division would give other shares.", "zero_of_the_shifts": "The blank only adds HfO₂ to HfO₂, which should shift nothing, yet its vacuum step lies 0.26 ± 0.05 V from that of the stack with no layer, for an unknown cause. So the zero of these shifts is unsure by about that much, and those from the blank were mostly more negative than the measured ones.", "threshold_shift_of_all_cells_V": {"mean": -0.396, "standard_error": 0.07, "cells": 127, "mean_from_the_stack_with_no_layer": -0.132}, "r2SCAN": {"vacuum_step_hafnia_less_silica_eV": -0.361, "slab_gap_eV": 3.715, "highest_filled_state_shares": {"Si": 0.0, "O": 0.94, "Hf": 0.06, "Gd": 0.0}, "lowest_empty_state_shares": {"Si": 0.0, "O": 0.2, "Hf": 0.63, "Gd": 0.17}, "threshold_shift_V": -0.49, "largest_force_left_eV_per_angstrom": 0.17, "dopants": {"Gd": {"effective_coordination_number": 5.09, "oxygen_bond_angstrom": 2.281, "share_of_its_oxygens_on_Si": 0.33, "share_of_its_oxygens_on_Hf": 0.56}}, "Si_O_Si_bridges": 44, "oxygens_on_one_Si": 8, "O_O_bonds": 0}, "structure_from_the_learned_potentials": {"cell_angstrom": [10.5, 10.5, 29.0], "elements": "Si O Si O O O O O O Si O O O O Si Si O Si O Si O O O O Si O Si Si O O Si O O Si Si Si O O O Si O Si O O O Si Si Si Si O O O O O O O O O O O Si Si O O Si O O Si O O O O O O O Hf Hf O O Hf O O O Hf O O Hf O Hf O O Hf O Hf O O Hf Hf O O Hf O O Hf O O O O Hf Hf Hf O O O O O Hf O Hf O O O O O O O O Hf Hf O O O Hf Hf Hf O O O O O O Hf Hf O Gd Gd Gd O O O Gd O Gd O O O Gd Gd Gd O O O O O", "tags": "00010100001101010001111001111001111101100101001000011001000111011110001111212111112121212121211111221211212122221112212222211211122122121222122211111111111111111111", "positions_angstrom": [[9.522, 5.212, 6.33], [1.116, 10.161, 7.54], [8.882, 2.516, 6.323], [2.27, 8.734, 12.493], [2.77, 6.05, 5.497], [8.057, 2.977, 12.483], [8.828, 3.955, 5.546], [6.67, 3.954, 8.896], [2.35, 8.626, 5.615], [1.227, 9.735, 5.951], [10.17, 8.662, 12.581], [8.494, 5.589, 12.381], [7.623, 1.512, 6.056], [4.357, 8.065, 10.132], [9.323, 7.994, 6.27], [3.508, 4.505, 9.055], [2.025, 3.406, 5.235], [4.542, 7.228, 8.78], [2.175, 1.933, 7.286], [2.105, 1.179, 11.307], [8.468, 1.436, 10.307], [0.117, 1.152, 9.028], [0.843, 0.183, 11.543], [5.944, 7.46, 7.962], [6.15, 8.318, 6.582], [3.231, 0.706, 12.394], [9.464, 5.47, 11.088], [10.031, 8.064, 9.391], [2.598, 0.898, 9.754], [8.635, 5.38, 7.697], [1.447, 2.0, 5.828], [7.417, 0.444, 12.456], [6.107, 2.203, 10.852], [3.522, 9.689, 12.988], [8.145, 4.316, 13.393], [1.866, 4.318, 11.697], [1.71, 0.561, 5.108], [4.229, 3.101, 9.352], [6.781, 4.62, 14.172], [3.375, 7.465, 6.066], [9.518, 6.581, 5.487], [7.501, 1.751, 11.579], [7.717, 8.217, 6.162], [4.577, 5.681, 9.203], [3.365, 7.484, 7.691], [2.111, 4.739, 6.211], [0.924, 9.051, 11.623], [8.258, 4.146, 8.673], [6.875, 0.624, 7.222], [3.033, 4.495, 7.507], [9.944, 7.774, 7.776], [3.358, 0.041, 17.491], [1.69, 2.699, 11.604], [5.924, 9.937, 6.674], [8.842, 2.826, 7.921], [9.255, 9.418, 9.916], [4.935, 7.755, 5.61], [0.576, 4.932, 6.71], [10.242, 9.147, 5.581], [0.978, 8.324, 10.152], [9.155, 0.444, 9.256], [5.773, 2.665, 9.341], [5.98, 1.523, 8.214], [9.419, 6.826, 10.226], [5.132, 7.706, 11.554], [9.039, 4.294, 10.079], [7.01, 6.285, 18.027], [1.67, 0.915, 8.438], [10.326, 1.927, 5.951], [8.086, 10.448, 8.067], [2.402, 4.746, 10.224], [4.573, 6.458, 12.368], [3.482, 9.809, 14.596], [4.561, 7.068, 18.01], [1.35, 4.657, 23.888], [8.553, 4.86, 18.497], [8.356, 6.102, 22.358], [1.179, 9.466, 16.254], [8.09, 1.005, 20.109], [6.036, 2.851, 16.558], [0.984, 4.431, 16.239], [8.146, 8.78, 19.941], [6.598, 2.267, 21.882], [8.217, 10.331, 18.487], [1.344, 2.214, 23.825], [5.0, 3.008, 18.291], [3.099, 3.51, 23.464], [5.048, 6.152, 20.247], [6.6, 3.516, 23.468], [6.86, 1.299, 17.845], [4.853, 9.908, 23.884], [3.564, 10.331, 19.462], [10.097, 7.509, 21.867], [3.166, 7.044, 19.669], [4.626, 8.731, 19.917], [10.099, 7.321, 15.352], [6.446, 7.717, 19.541], [9.89, 7.569, 19.836], [6.603, 10.236, 22.071], [8.356, 9.914, 23.882], [6.46, 2.178, 19.696], [3.103, 4.98, 22.072], [1.239, 6.579, 20.225], [5.181, 5.099, 18.379], [10.1, 10.236, 22.061], [9.652, 0.849, 17.396], [3.098, 2.259, 21.876], [2.269, 6.848, 15.808], [4.854, 0.851, 22.362], [10.103, 8.763, 23.45], [1.351, 0.848, 22.35], [10.092, 2.263, 21.871], [0.413, 5.134, 11.812], [6.857, 8.952, 17.764], [10.255, 3.777, 18.721], [8.352, 2.221, 23.834], [4.854, 6.099, 22.361], [6.944, 4.093, 19.433], [3.105, 8.762, 23.454], [6.614, 7.515, 21.876], [3.107, 7.508, 21.872], [3.105, 10.232, 22.064], [4.847, 4.66, 23.892], [9.96, 6.443, 18.065], [4.741, 2.131, 15.325], [1.353, 7.466, 23.82], [1.652, 0.323, 19.838], [0.765, 7.562, 16.93], [1.554, 3.933, 18.045], [8.363, 7.471, 23.833], [6.602, 4.987, 22.079], [3.046, 5.097, 18.749], [8.351, 0.855, 22.356], [1.352, 6.094, 22.354], [0.965, 0.114, 17.947], [4.846, 2.217, 23.838], [4.881, 1.041, 20.228], [4.858, 7.467, 23.831], [8.352, 4.665, 23.889], [10.102, 4.981, 22.068], [2.235, 8.35, 18.406], [6.608, 8.764, 23.46], [10.099, 3.511, 23.46], [1.354, 9.908, 23.875], [9.967, 2.705, 16.036], [4.784, 5.504, 14.241], [10.224, 9.693, 14.602], [8.04, 3.692, 16.86], [10.116, 9.068, 18.384], [5.41, 7.383, 15.226], [0.743, 5.61, 14.359], [8.442, 6.208, 20.199], [2.837, 1.21, 15.494], [1.634, 2.058, 17.362], [8.153, 9.095, 14.671], [2.49, 4.709, 13.148], [7.894, 8.923, 12.428], [3.806, 8.363, 16.396], [7.334, 7.618, 16.061], [6.704, 7.661, 11.298], [5.222, 4.714, 16.414], [4.904, 9.093, 12.453], [0.583, 1.248, 14.824], [9.479, 4.186, 14.347]]}, "structure_after_r2SCAN": {"cell_angstrom": [10.5, 10.5, 29.0], "elements": "Si O Si O O O O O O Si O O O O Si Si O Si O Si O O O O Si O Si Si O O Si O O Si Si Si O O O Si O Si O O O Si Si Si Si O O O O O O O O O O O Si Si O O Si O O Si O O O O O O O Hf Hf O O Hf O O O Hf O O Hf O Hf O O Hf O Hf O O Hf Hf O O Hf O O Hf O O O O Hf Hf Hf O O O O O Hf O Hf O O O O O O O O Hf Hf O O O Hf Hf Hf O O O O O O Hf Hf O Gd Gd Gd O O O Gd O Gd O O O Gd Gd Gd O O O O O", "tags": "00010100001101010001111001111001111101100101001000011001000111011110001111212111112121212121211111221211212122221112212222211211122122121222122211111111111111111111", "positions_angstrom": [[9.522, 5.212, 6.33], [1.116, 10.161, 7.54], [8.882, 2.516, 6.323], [2.378, 8.518, 12.333], [2.77, 6.05, 5.497], [7.775, 3.024, 12.469], [8.828, 3.955, 5.546], [6.67, 3.954, 8.896], [2.35, 8.626, 5.615], [1.227, 9.735, 5.951], [10.23, 8.511, 12.516], [8.635, 5.546, 12.391], [7.623, 1.512, 6.056], [4.35, 8.051, 10.131], [9.323, 7.994, 6.27], [3.53, 4.493, 9.032], [2.025, 3.406, 5.235], [4.542, 7.228, 8.78], [2.175, 1.933, 7.286], [2.214, 1.006, 11.271], [8.456, 1.396, 10.347], [0.119, 1.144, 9.049], [0.934, 0.043, 11.495], [5.944, 7.46, 7.962], [6.15, 8.318, 6.582], [3.343, 0.473, 12.318], [9.536, 5.41, 11.064], [10.056, 8.033, 9.379], [2.661, 0.8, 9.694], [8.635, 5.38, 7.697], [1.447, 2.0, 5.828], [7.436, 0.401, 12.506], [6.058, 2.092, 10.819], [3.588, 9.454, 12.94], [8.13, 4.31, 13.376], [1.91, 4.15, 11.611], [1.71, 0.561, 5.108], [4.239, 3.092, 9.334], [6.911, 4.962, 14.184], [3.375, 7.465, 6.066], [9.518, 6.581, 5.487], [7.438, 1.694, 11.6], [7.717, 8.217, 6.162], [4.584, 5.676, 9.184], [3.365, 7.484, 7.691], [2.111, 4.739, 6.211], [0.997, 8.916, 11.589], [8.258, 4.146, 8.673], [6.875, 0.624, 7.222], [3.033, 4.495, 7.507], [9.944, 7.774, 7.776], [3.036, -0.45, 17.479], [1.796, 2.534, 11.526], [5.924, 9.937, 6.674], [8.842, 2.826, 7.921], [9.257, 9.381, 9.904], [4.935, 7.755, 5.61], [0.576, 4.932, 6.71], [10.242, 9.147, 5.581], [1.015, 8.268, 10.075], [9.155, 0.429, 9.274], [5.775, 2.653, 9.337], [5.98, 1.523, 8.214], [9.484, 6.78, 10.228], [5.156, 7.507, 11.486], [9.044, 4.255, 10.07], [6.712, 5.62, 17.722], [1.67, 0.915, 8.438], [10.326, 1.927, 5.951], [8.086, 10.448, 8.067], [2.389, 4.675, 10.162], [4.581, 6.193, 12.165], [3.397, 9.458, 14.534], [4.284, 6.378, 17.774], [1.1, 3.893, 23.563], [8.185, 4.236, 18.184], [8.105, 5.338, 22.033], [1.077, 8.974, 16.174], [7.819, 0.248, 19.786], [5.838, 2.138, 16.322], [0.932, 3.858, 16.089], [7.877, 8.028, 19.592], [6.348, 1.503, 21.557], [7.943, 9.605, 18.156], [1.094, 1.45, 23.5], [4.723, 2.286, 17.992], [2.849, 2.746, 23.139], [4.815, 5.421, 19.95], [6.35, 2.753, 23.143], [6.628, 0.596, 17.552], [4.603, 9.144, 23.559], [3.189, 9.568, 19.392], [9.847, 6.745, 21.542], [2.938, 6.308, 19.409], [4.397, 8.019, 19.681], [9.934, 6.931, 15.217], [6.136, 7.026, 19.22], [9.583, 6.858, 19.556], [6.353, 9.472, 21.746], [8.106, 9.15, 23.557], [6.179, 1.43, 19.399], [2.853, 4.217, 21.747], [0.978, 5.737, 19.855], [4.91, 4.389, 18.061], [9.85, 9.472, 21.736], [9.376, 0.082, 16.948], [2.848, 1.496, 21.552], [2.055, 6.382, 15.758], [4.603, 0.087, 22.037], [9.853, 7.999, 23.125], [1.101, 0.084, 22.025], [9.842, 1.499, 21.546], [0.459, 4.949, 11.752], [6.56, 8.276, 17.461], [9.83, 3.111, 18.295], [8.101, 1.457, 23.509], [4.603, 5.335, 22.036], [6.66, 3.35, 19.091], [2.855, 7.998, 23.13], [6.363, 6.751, 21.551], [2.857, 6.744, 21.547], [2.855, 9.468, 21.739], [4.597, 3.896, 23.567], [9.692, 5.819, 17.766], [4.635, 1.512, 14.984], [1.103, 6.702, 23.495], [1.286, -0.291, 19.735], [0.532, 7.097, 16.827], [1.22, 3.429, 17.949], [8.113, 6.707, 23.508], [6.352, 4.223, 21.754], [2.86, 4.398, 18.505], [8.101, 0.091, 22.031], [1.102, 5.33, 22.029], [0.703, -0.39, 17.82], [4.596, 1.453, 23.513], [4.635, 0.274, 19.929], [4.608, 6.703, 23.506], [8.102, 3.901, 23.564], [9.852, 4.217, 21.743], [2.035, 7.798, 18.366], [6.358, 8.0, 23.135], [9.849, 2.747, 23.135], [1.104, 9.144, 23.55], [9.773, 2.226, 15.887], [4.647, 5.113, 14.03], [10.011, 9.338, 14.637], [7.724, 3.055, 16.499], [9.92, 8.449, 18.201], [5.097, 6.942, 15.052], [0.713, 5.228, 14.293], [8.199, 5.454, 19.904], [2.659, 0.803, 15.497], [1.293, 1.539, 17.344], [7.938, 8.591, 14.409], [2.541, 4.497, 13.061], [7.897, 8.811, 12.206], [3.62, 7.924, 16.304], [7.155, 6.921, 15.632], [6.71, 7.448, 11.131], [5.036, 4.021, 16.111], [5.005, 8.84, 12.484], [0.511, 0.847, 14.664], [9.408, 3.895, 14.289]]}, "run_times": ["melt and quench of 2 cells with the learned potential PET-MAD, 64 runs (164 atoms): 2,354 to 4,982 s each on 4 vCPUs (AMD EPYC, Intel Xeon).", "r²SCAN relaxation in VASP, 128 runs (164 atoms): 1,077 to 14,718 s each on 16 vCPUs (AMD EPYC, Intel Xeon).", "HSE06 single point in VASP, 4 runs (164 atoms): 1,086 to 1,858 s each on 16 vCPUs (AMD EPYC)."]}